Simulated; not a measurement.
{"formula": "Ag3GeF9", "space_group": "C2/c", "property": "Bader charges", "method": {"name": "r²SCAN, with Bader's analysis of the density", "program": "our DFT code", "known_error": "In our tests on over 100 crystals, our DFT code's and VASP's mean charges of an element differed by 0.01 e in the median, and by about 0.3 e at most, in perchlorates, where our DFT code's match a calculation with all the electrons."}, "notes": ["Sites are numbered by element in the order of the structure's list, and are given only where an element's atoms differ by 0.05 e or more.", "A Bader charge is not an oxidation state: in a salt it's usually smaller, and in an alloy it also counts how the atoms share the space.", "Our own script averages the atoms' charges, and gives any maximum of the density on a bond between two like atoms of a non-metal or metalloid to those atoms.", "The remaining notes are on the crystal's structure and ground state.", "r²SCAN can choose the wrong magnetic order, or give one to a crystal that really has none."], "caution": "The crystal's structure or ground state is in some doubt; see the notes after the results.", "structure": {"cell": {"a": 12.953, "b": 6.05, "c": 9.912, "beta": 99.23}, "sites": [["Ag", "4e", 0, 0.449, 0.25], ["Ag", "8f", 0.1931, 0.1129, 0.8158], ["Ge", "4a", 0, 0, 0], ["F", "4c", 0.25, 0.25, 0], ["F", "8f", 0.0435, 0.2169, 0.8951], ["F", "8f", 0.0822, 0.1914, 0.4307], ["F", "8f", 0.1047, 0.0633, 0.1394], ["F", "8f", 0.1622, 0.5049, 0.2245]], "relaxed_in": "r²SCAN", "starting_structure": "a calculated one from the Alexandria database"}, "values": {"mean_charges_e": {"Ag": 1.15, "Ge": 2.79, "F": -0.69}, "charges_of_unlike_sites_e": {"Ag1": 1.05, "Ag2": 1.2, "F1": -0.58, "F2": -0.72, "F3": -0.73, "F4": -0.72, "F5": -0.65}, "mean_basin_volumes_Å3": {"Ag": 17.4, "Ge": 5.5, "F": 14.1}}, "ground_state": {"method": "r²SCAN", "program": "our DFT code", "energy_above_hull_meV_per_atom": 37, "magnetic_order": "antiferromagnetic"}, "notes_on_the_results": {"notes": ["The basins leave out 4% of the cell, where the density is under 0.001 electrons per bohr³.", "The remaining notes are on the crystal's structure and ground state.", "Against the structure on which the magnetic orders were first compared, the lowest one's relaxation strains the crystal by up to 1.1% and shifts atoms by up to 0.15 Å.", "Without a U, the gap in r²SCAN of a compound with moments on an open d shell can be several times too narrow."]}, "run_times": {"this_property": ["Our DFT code, r²SCAN single point with Bader charges (52 atoms, 120 k-points, spin-polarised): 4.0 min on 16 vCPUs (AMD EPYC)."]}}